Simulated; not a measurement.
{"formula": "Na2S", "space_group": "Fm-3m", "property": "point defect", "of": {"defect": "Ni on Na's site"}, "method": {"name": "DD-RSH-CAM supercell at one k-point, with the atoms held where r²SCAN left them after a search in PBEsol, and corrected for its size", "program": "VASP 6.6.1, with our DFT code for the band gap and the permittivities, and pydefect 0.10.1 for the correction", "known_error": "Only four levels of V to Ni in semiconductors were checked, which were 0.5 eV from measured ones on average and up to 1.2."}, "notes": ["VASP then ran DD-RSH-CAM on four of the defect's structures and on the perfect cell, with the atoms held. Those are the states that were stable in r²SCAN or might become so, with any other spin that lay lowest in PBEsol but that neither of the two could hold, and the hybrid hasn't tested any other charge. The valence-band top is the perfect cell's highest level, moved by r²SCAN's step from its k-point to the true top, and the gap of 4.9 eV is DD-RSH-CAM's by our DFT code. DD-RSH-CAM's share of exact exchange falls from 100% at short range to 31% at long range, which is the inverse of the crystal's electronic permittivity, and is half way between at 0.4 Å.", "Where Ni has a partly filled d or f shell, its levels are less sure, since its structures and spins come from semilocal functionals, and a hybrid too can misplace such a shell.", "Only the nearest neighbours are listed, so longer bonds may be left out.", "The remaining notes are on the crystal's structure and ground state.", "The gap in r²SCAN is typically 20 to 30% too narrow, by our tests."], "caution": "The crystal's structure or ground state is in some doubt; see the notes after the results.", "structure": {"cell": {"a": 6.509}, "sites": [["Na", "8c", 0.25, 0.25, 0.25], ["S", "4a", 0, 0, 0]], "relaxed_in": "r²SCAN", "starting_structure": "a measured one from the Crystallography Open Database"}, "values": {"host_band_gap_eV": 4.94, "stable_charges": [1, 0], "transition_levels": [{"charges": "+1/0", "above_valence_band_eV": 4.14, "below_conduction_band_eV": 0.81}]}, "ground_state": {"method": "r²SCAN", "program": "our DFT code", "energy_above_hull_meV_per_atom": 0, "magnetic_order": "none"}, "notes_on_the_results": {"notes": ["Charges from +3 to −1 were calculated, in a supercell of 48 atoms whose images lie 11.3 Å apart. There, at one mean-value k-point, away from Γ, VASP relaxed 30 defect structures with PBEsol, and then, with r²SCAN, the best at each charge that the defect held. A relaxation stops, often at its first step in the second functional, once it is predicted to gain under 4 meV more in the first or 8 meV in the second, and that gain is counted. One that runs out of steps may have up to 50 meV left. The size correction (after Kumagai and Oba) uses a static permittivity of 6.2.", "As the Fermi level rises through the gap, the defect's charge goes from +1 to 0. (+1/0) lies 4.14 eV above the valence-band top and 0.81 eV below the conduction-band bottom. No negative state was found to be stable in the gap.", "Counting from the valence-band top, the study from r²SCAN's energies, in HSE06's gap of 3.5 eV, has (+2/+1) at 0.17 eV; (+1/0) at 1.84 eV; (0/−1) at 3.40 eV. That puts (+2/+1) 3.36 eV, (+1/0) 1.69 eV and (0/−1) 0.13 eV below HSE06's conduction-band bottom.", "At a charge of +1, with two unpaired electrons and 99% of the atoms' spin on one Ni, it has 4 S at 2.41 to 2.62 Å and 6 Na at 3.31 Å, where Na had 4 S at 2.82 Å and 6 Na at 3.25 Å. At a charge of 0, with one unpaired electron and 99% of the atoms' spin on one Ni, it has 3 S at 2.36 to 2.41 Å and 3 Na at 2.94 to 3.00 Å, where Na had 4 S at 2.82 Å and 6 Na at 3.25 Å (of which 3 Na are now 3.53 to 3.57 Å away and 1 S is now 3.94 Å away), and lies 0.9 Å off the site.", "The remaining notes are on the crystal's structure and ground state.", "Learned potentials relaxed some other structures of this formula and put them higher, and DFT didn't calculate them, so one may still be lower."]}, "run_times": {"this_property": ["Our DFT code, r²SCAN DFPT permittivity and Born charges with their ground state (3 atoms, 5×5×5 k-mesh, further k-points of its own for the field's response): 9 s on 4 vCPUs (AMD EPYC).", "Our DFT code, RPA@r²SCAN dielectric matrix at one q-point with its ground state (3 atoms, 2×2×2 k-mesh, 619 empty bands, 150 eV screening cutoff): 5 s on 4 vCPUs (AMD EPYC).", "Our DFT code, DD-RSH-CAM single point (3 atoms, 4×4×4 k-mesh): 5 s on 16 vCPUs (AMD EPYC).", "Our DFT code, DD-RSH-CAM's screened stand-in single point with band energies (3 atoms, 4×4×4 k-mesh, bands at 1 k-point): 6 s on 16 vCPUs (AMD EPYC).", "Our DFT code, r²SCAN single point (3 atoms, 5×5×5 k-mesh): 5 s on 4 vCPUs (AMD EPYC).", "Our DFT code, HSE06 single point with band energies (3 atoms, 4×4×4 k-mesh, bands at 1 k-point): 8 s on 16 vCPUs (AMD EPYC).", "Our DFT code, r²SCAN single point with band energies (3 atoms, 7×7×7 k-mesh, bands at 4 k-points): 5 s on 4 vCPUs (AMD EPYC).", "Our DFT code, r²SCAN DFPT Γ-point phonons, permittivity and Born charges with their ground state (3 atoms, 5×5×5 k-mesh, further k-points of its own for the field's response): 16 s on 4 vCPUs (Intel Xeon).", "pydefect, finite-size charge corrections, 33 runs: 2 to 4 s each on 4 vCPUs, summing to 86 s.", "Its runs, timed or not, include those on the perfect crystal, and the semilocal search for the defect's structures."]}}